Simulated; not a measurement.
{"formula": "CaYCuTe3", "space_group": "Cmcm", "property": "relaxed structure and formation energy", "method": {"name": "r²SCAN+rVV10", "program": "dft"}, "notes": ["A learned potential took the relaxation's first steps, and DFT finished it. No distortion of lower symmetry was looked for, except any that an order of spins or orbitals brings, so the crystal may be unstable against one.", "The values with spin–orbit coupling rest on a further run, with no atom moved. All the others leave it out.", "The hull is built from a list of measured and predicted phases of these elements, in the same method. Most of those were relaxed by a learned potential and then loosely by DFT, which in a few left the potential's cell as it was.", "In our tests the cohesive energies of 22 transition metals missed by 0.4 eV per atom on average, and a compound carries its elements' errors in proportion.", "A label such as Te1 counts that element's sites, in the structure's order.", "Our list of phases has no other structure of this formula, so none was compared.", "r²SCAN+rVV10 puts Cu's and Ag's filled d levels too high, so such a compound's gap is typically 0.6 to 1.1 eV too narrow, and can close.", "With spin–orbit coupling a gap in r²SCAN+rVV10 is usually too narrow, so it needn't be nearer the real one than the gap without."], "structure": {"cell": {"a": 4.232, "b": 14.117, "c": 11.276}, "sites": [["Ca", "4c", 0, 0.2402, 0.25], ["Y", "4a", 0, 0, 0], ["Cu", "4c", 0, 0.5264, 0.25], ["Te", "4c", 0, 0.9127, 0.25], ["Te", "8f", 0, 0.3555, 0.5709]], "relaxed_in": "r²SCAN+rVV10", "before_relaxation": {"source": "a calculated one from the Alexandria database", "space_group": "Cmcm", "cell": {"a": 4.263, "b": 14.252, "c": 11.356}, "sites": [["Ca", "4c", 0, 0.2382, 0.25], ["Y", "4a", 0, 0, 0], ["Cu", "4c", 0, 0.526, 0.25], ["Te", "4c", 0, 0.9116, 0.25], ["Te", "8f", 0, 0.3556, 0.5704]]}}, "values": {"formation_energy_eV_per_atom": -1.344, "energy_above_hull_meV_per_atom": 16, "cohesive_energy_eV_per_atom": 4.38, "band_gap_eV": 0.76, "gap_is_direct": false, "least_direct_gap_eV": 1.05, "density_g_per_cm3": 5.67, "volume_Å3_per_atom": 28.07, "magnetic_order": "none", "formation_energy_with_spin_orbit_eV_per_atom": -1.335, "band_gap_with_spin_orbit_eV": 0.58, "least_direct_gap_with_spin_orbit_eV": 0.86, "dimensions_of_bonding": 3, "is_polar": false, "nearest_neighbours_Å": {"Cu–Te": 2.62, "Y–Te": 3.05, "Ca–Te": 3.22}, "neighbours": {"Ca": "8 Te (4 at 3.22, 2 at 3.23 and 2 at 3.97 Å) and 2 Cu at 3.69 Å [1 more Te at 4.62 Å]", "Y": "6 Te (4 at 3.05 and 2 at 3.08 Å) and 4 Cu at 3.54 Å [YTe₆ octahedron]", "Cu": "4 Te (2 at 2.62 and 2 at 2.66 Å) and 4 Y at 3.54 Å [CuTe₄ tetrahedron, angles 101 to 113°]", "Te1": "2 Cu at 2.66 Å (106° apart), 2 Y at 3.08 Å and 2 Ca at 3.23 Å", "Te2": "1 Cu at 2.62 Å, 2 Y at 3.05 Å and 3 Ca (2 at 3.22 and 1 at 3.97 Å)"}, "lowest_mixture_of_other_formulas": [{"formula": "Y2Te3", "space_group": "Fddd", "share_of_atoms": 0.417, "formation_energy_eV_per_atom": -1.685, "structure_is_from": "the Materials Project"}, {"formula": "CaTe", "space_group": "Fm-3m", "share_of_atoms": 0.333, "formation_energy_eV_per_atom": -1.927, "structure_is_from": "the Materials Project"}, {"formula": "Cu7Te4", "space_group": "P-3m1", "share_of_atoms": 0.229, "formation_energy_eV_per_atom": -0.071, "structure_is_from": "OQMD"}, {"formula": "Cu", "share_of_atoms": 0.021}], "energy_above_that_mixture_meV_per_atom": 16}, "notes_on_the_results": {"notes": ["Through its 8 Te, Ca shares faces with 2 Ca, edges with 4 Ca, 6 Y and 3 Cu, and corners with 4 Y and 4 Cu. Through its 6 Te, Y shares edges with 6 Ca, 2 Y and 4 Cu, and corners with 4 Ca and 2 Y (Y–Te–Y 133°). Through its 4 Te, Cu shares edges with 3 Ca and 4 Y, and corners with 4 Ca and 2 Cu (Cu–Te–Cu 106°).", "The formation energy is relative to fcc Ca, hcp Y (ferromagnetic in r²SCAN+rVV10, unlike the real metal; the moments lower that metal by about 40 meV per Y atom), fcc Cu and trigonal Te.", "No moments survive from a start with parallel spins.", "The band gap is indirect, from Γ to the zone-boundary point k = (0, 1, 0). The least direct gap lies at a point near k = (0, 0.78, 0). Here k is in the reciprocal axes of the conventional cell."], "on_the_method": {"known_error": "On compounds with a large volume per atom in our tests, it missed measured formation enthalpies by 0.06 eV per atom and volumes by 1.7% on average. Its competing phases and elements may have used any of our builds. Put on one zero, their energies agreed within 0.13 meV per atom in nine of ten, but about one magnetic run in fifty ended in another state."}}, "run_times": {"relaxation_and_ground_state": ["The learned potential PET-MAD, first guess at the structure, which DFT may not use (12 atoms): 11 s on 4 vCPUs (AMD EPYC).", "r²SCAN+rVV10 single point, 4 runs (12 atoms): from 11 s (48 k-points) to 26 s (160 k-points) on 4 vCPUs (AMD EPYC), summing to 71 s.", "r²SCAN+rVV10 relaxation (12 atoms, 81 k-points, 5 steps): 12 s on 16 vCPUs (AMD EPYC).", "r²SCAN+rVV10 single point with band energies (12 atoms, 80 k-points, bands at 100 k-points): 17 s on 16 vCPUs (AMD EPYC).", "r²SCAN+rVV10 single point with band energies (12 atoms, 80 k-points, bands at 15 k-points): 20 s on 4 vCPUs (AMD EPYC).", "r²SCAN+rVV10+SOC single point with band energies, 2 runs (12 atoms, 48 k-points): 19 s (bands at 12 k-points) and 19 s (with a search for the band edges over many further k-points) on 16 vCPUs (AMD EPYC).", "Together these used 25 vCPU-minutes."]}}